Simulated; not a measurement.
{"formula": "MgGaN", "space_group": "P4/nmm", "property": "surface energy and work function", "of": {"face": "(1 1 0)", "termination": "MgGaN, with MgGaN at 2.25 Å beneath it as cut"}, "method": {"name": "r²SCAN on a slab", "program": "dft", "known_error": "In our r²SCAN tests, work functions were 0.2 eV too low on average and up to 0.7 (37 faces of 16 crystals), and five elements' mean surface energies within 21% of measurement; compounds' are untested."}, "notes": ["The surface stress is rough: in our test on one face of a metal, it went from 0.8 to 1.9 N/m with the mesh and the thickness.", "The cut breaks 12.0 Mg–N (2.26 Å) and 6.0 Ga–Ga (2.62 Å) bonds per nm², for the two new faces together.", "The slab is bare and stoichiometric. A learned potential (PET-OMat) chose its cut and starting positions, from which r²SCAN relaxed it. A reconstruction may have been missed, and no other thickness was tried."], "caution": "Some of these results are doubtful; see the notes after them.", "values": {"surface_energy_J_per_m2": 0.65, "work_function_eV": 3.87, "tensile_surface_stress_averaged_over_directions_N_per_m": 2.9, "outer_atoms_move_out_from_slab_middle_A": {"Mg": -0.12, "Ga": 0.28, "N": -0.04}}, "structure": {"origin_choice": 2, "cell": {"a": 3.176, "c": 7.443}, "sites": [["Mg", "2c", 0.25, 0.25, 0.1271], ["Ga", "2c", 0.25, 0.25, 0.5909], ["N", "2c", 0.25, 0.25, 0.8401]], "relaxed_in": "r²SCAN", "starting_structure": "a guess, made by putting other elements into another crystal's structure, and relaxing or resizing it with learned potentials", "slab": {"atoms": 30, "thickness_A": 11.2, "surface_cell": {"a": 4.49, "b": 7.44, "gamma": 90.0}}}, "ground_state": {"method": "r²SCAN", "program": "dft", "energy_above_hull_meV_per_atom": 70, "magnetic_order": "none"}, "notes_on_the_results": {"notes": ["The final run, on a finer mesh than the relaxation's, leaves forces of up to 0.09 eV/Å, so the moves are rough."]}, "run_times": {"this_property": ["The learned potential PET-OMat, first guess at the structure, which DFT may not use (6 atoms): 10 s on 4 vCPUs (AMD EPYC).", "The learned potential PET-OMat, screening and relaxations of candidate slabs, 3 runs (at most 112 atoms): from 19 s (1 face) to 2.9 min (14 faces) on 16 vCPUs, summing to 3.9 min.", "r²SCAN relaxation in a fixed cell, 5 runs (cell with vacuum): from 8 s (12 atoms, 144 k-points, 4 steps) to 51 s (60 atoms, 30 k-points, 6 steps) on 16 vCPUs, summing to 1.8 min.", "r²SCAN single point, 4 runs: from 11 s (12 atoms, 1,512 k-points) to 69 s (60 atoms, 72 k-points, cell with vacuum) on 16 vCPUs, summing to 2.4 min.", "r²SCAN single point, 5 runs: from 14 s (6 atoms, 2,916 k-points) to 34 s (6 atoms, 3,016 k-points) on 4 vCPUs (AMD EPYC), summing to 97 s.", "Together these used 2.3 vCPU-hours.", "These runs were for 5 cuts of its faces together."]}}